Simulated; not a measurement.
{"formula": "Ca6Bi2AsP", "space_group": "P2_1/c", "property": "point defect", "of": {"defect": "C on Bi's site"}, "method": {"name": "DD-RSH-CAM supercell at one k-point, with the atoms held where r²SCAN+rVV10 left them after a search in PBEsol, and corrected for its size", "program": "VASP 6.6.1, with our DFT code for the band gap and the permittivities, and pydefect 0.10.1 for the correction", "known_error": "Four deep acceptors' levels were 0.4 to 1.2 eV deeper than measured."}, "notes": ["Charges from +3 to −1 were calculated, in a supercell of 60 atoms whose images lie 10.9 Å apart. There, at one mean-value k-point, away from Γ, VASP relaxed 20 defect structures with PBEsol, and then, with r²SCAN+rVV10, the best at each charge that the defect held. A relaxation stops, often at its first step in the second functional, once it is predicted to gain under 4 meV more in the first or 8 meV in the second, and that gain is counted. One that runs out of steps may have up to 50 meV left. The size correction (after Kumagai and Oba) uses a static permittivity of 17 to 25 by axis.", "VASP then ran DD-RSH-CAM on six of the defect's structures and on the perfect cell, with the atoms held. Those are the states that were stable in r²SCAN or might become so, and the hybrid hasn't tested any other charge. The valence-band top is the perfect cell's highest level, moved by r²SCAN's step from its k-point to the true top, and the gap of 1.5 eV is DD-RSH-CAM's by our DFT code. These values leave out spin–orbit coupling, which narrows the ground state's gap by 0.28 eV. DD-RSH-CAM's share of exact exchange falls from 100% at short range to 12% at long range, which is the inverse of the crystal's electronic permittivity, and is half way between at 0.4 Å.", "The remaining notes are on the crystal's structure and ground state.", "Without spin–orbit coupling, the gap in r²SCAN+rVV10 of a compound of Pb, Bi or Po can be far wider than the real one, as it is in PbTe and Bi₂Te₃.", "With spin–orbit coupling a gap in r²SCAN+rVV10 is usually too narrow, so it needn't be nearer the real one than the gap without."], "caution": "Some of these results are doubtful; see the notes after them.", "values": {"host_band_gap_eV": 1.49, "stable_charges": null, "transition_levels": [{"charges": "+3/+2", "above_valence_band_eV": 0.21, "below_conduction_band_eV": 1.27}, {"charges": "+2/0", "above_valence_band_eV": null, "below_conduction_band_eV": null}, {"charges": "0/-1", "above_valence_band_eV": 1.02, "below_conduction_band_eV": 0.47}]}, "structure": {"cell": {"a": 7.514, "b": 7.875, "c": 13.065, "beta": 125.12}, "sites": [["Ca", "4e", 0.1447, 0.0444, 0.2525], ["Ca", "4e", 0.2504, 0.6944, 0.054], ["Ca", "4e", 0.3635, 0.1993, 0.0547], ["Bi", "4e", 0.2678, 0.0653, 0.7499], ["As", "2a", 0, 0, 0], ["P", "2d", 0.5, 0, 0.5]], "relaxed_in": "r²SCAN+rVV10", "starting_structure": "a calculated one from the Alexandria database"}, "ground_state": {"method": "r²SCAN+rVV10", "program": "our DFT code", "energy_above_hull_meV_per_atom": 6, "magnetic_order": "none"}, "notes_on_the_results": {"notes": ["The study in r²SCAN has these doubts. The closed shell at a charge of +1 came out unstable beside a stable open one, from whose structure it wasn't started. So a lower form or spin of it may have been missed, and its energy and levels aren't settled. That charge may be the lowest in mid-gap, so the energy there isn't settled. The hybrid ran only on its structures, so a level beside a charge of +1 isn't settled here either.", "As the Fermi level rises through the gap, the defect's charge seems to go from +3 to +2, then 0, then −1. (+3/+2) lies 0.21 eV above the valence-band top and 1.27 eV below the conduction-band bottom. (+2/0) isn't settled, and came out 0.55 eV above the valence-band top and 0.94 eV below the conduction-band bottom. It takes more than one electron at once (negative U), and there the charge +1 lies 0.18 eV higher. (0/−1) lies 1.02 eV above the valence-band top and 0.47 eV below the conduction-band bottom.", "Counting from the valence-band top, the study from r²SCAN+rVV10's energies, in HSE06's gap of 1.4 eV, has (+3/+2) at 0.02 eV; (+2/0) at 0.35 eV; (0/−1) at 0.78 eV. That puts (+3/+2) 1.35 eV, (+2/0) 1.02 eV and (0/−1) 0.59 eV below HSE06's conduction-band bottom. Not all of that study's levels are settled.", "At a charge of −1, it has 5 Ca at 2.43 to 3.95 Å, where Bi had 8 Ca at 3.20 to 3.77 Å (of which 3 Ca are now 3.99 to 4.21 Å away), and lies 0.4 Å off the site, and one Ca atom has moved 1.0 Å towards the defect's site. At a charge of 0, with one unpaired electron and 80% of the atoms' spin on one C, it has 5 Ca at 2.38 to 3.97 Å, where Bi had 8 Ca at 3.20 to 3.77 Å (of which 3 Ca are now 4.03 to 4.43 Å away), and lies 0.5 Å off the site, and one Ca atom has moved 0.9 Å towards the defect's site. At a charge of +2, with one unpaired electron and 71% of the atoms' spin on one C, it has 1 As at 2.00 Å and 4 Ca at 2.52 to 2.58 Å, where Bi had 8 Ca at 3.20 to 3.77 Å (of which 4 Ca are now 4.62 to 6.01 Å away), and lies 2.3 Å off the site, and one Ca atom has moved 1.1 Å off its site. At a charge of +3, with two unpaired electrons and 67% of the atoms' spin on one C, it has 1 As at 1.92 Å and 4 Ca at 2.56 to 2.74 Å, where Bi had 8 Ca at 3.20 to 3.77 Å (of which 4 Ca are now 4.72 to 6.07 Å away), and lies 2.4 Å off the site, and 2 Ca atoms have moved 0.7 to 1.0 Å off their sites.", "That near the valence-band top, and at so high a charge, (+3/+2) may not lie in the gap at all, given the error of the correction for the cell's size.", "Each charge's spin was chosen at a k-point that splits degenerate levels, and in PBEsol unless another came close there, so a higher one may be the true one. At a charge of +2 and +3 it has moved so far that it is really an interstitial beside a vacancy. Only the nearest neighbours are listed, so longer bonds may be left out."]}, "run_times": {"this_property": ["Our DFT code, r²SCAN DFPT permittivity and Born charges with their ground state (20 atoms, 36 k-points, further k-points of its own for the field's response): 3.0 min on 16 vCPUs (AMD EPYC).", "Our DFT code, RPA@r²SCAN dielectric matrix at one q-point with its ground state (20 atoms, 1 k-point, 2,638 empty bands, 100 eV screening cutoff): 97 s on 16 vCPUs (Intel Xeon).", "Our DFT code, DD-RSH-CAM single point (20 atoms, 24 k-points): 5.5 min on 32 vCPUs (Intel Xeon).", "Our DFT code, r²SCAN single point (20 atoms, 18 k-points): 19 s on 4 vCPUs (AMD EPYC).", "Our DFT code, r²SCAN single point (20 atoms, 72 k-points): 20 s on 16 vCPUs (AMD EPYC).", "Our DFT code, r²SCAN single point with band energies (20 atoms, 18 k-points, bands at 53 k-points): 23 s on 16 vCPUs (AMD EPYC).", "Our DFT code, r²SCAN single point with band energies (20 atoms, 18 k-points, bands at 5 k-points): 26 s on 4 vCPUs (AMD EPYC).", "Our DFT code, HSE06 single point (20 atoms, 24 k-points): 3.4 min on 32 vCPUs (Intel Xeon).", "Our DFT code, r²SCAN single point with band energies (20 atoms, 36 k-points, bands at 4 k-points): 7 s on 16 vCPUs (AMD EPYC).", "Our DFT code, r²SCAN DFPT Γ-point phonons, permittivity and Born charges with their ground state (20 atoms, 36 k-points, further k-points of its own for the field's response): 4.8 min on 16 vCPUs (Intel Xeon).", "pydefect, finite-size charge corrections, 35 runs: 1 to 5 s each on 4 vCPUs, summing to 81 s.", "Its runs, timed or not, include those on the perfect crystal, and the semilocal search for the defect's structures."]}}